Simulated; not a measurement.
{"formula": "Ba3ReN4", "space_group": "Pmn2_1", "property": "orbital make-up of the electronic states", "method": {"name": "r²SCAN, with Löwdin's projections of the states", "program": "our DFT code", "known_error": "In our tests on 61 crystals, our DFT code and VASP agreed within 0.05 eV on a centre and 1 point on a share nine times in ten, but another choice of orbitals often changes a share by 10 to 60% of itself, and typically moves a centre by 0.1 eV, or by 0.3 for an early metal's d and 0.7 for a metal's p."}, "notes": ["Our DFT code projects the states on free atoms' orbitals, made orthogonal by Löwdin's method, and our own script averages over energy, so counts and shares are approximate.", "A shell's centre is the mean energy of the middle 80% of its filled states, over all its element's atoms, and its marks are the means around their 10% and 90% points. Its count includes its share of the bonds, so a formally empty shell has one too.", "What a shell has below the lowest energy that is counted, as in the 2s bands of N, O and F, is left out, so its count can be short.", "Energies are from the valence-band top, and states are counted down to −12 eV, or −17 for Ba 5p. A shell may have gaps between its marks, so its centre is a mean and needn't be a level. Weight in a distant band can pull a mark far out, and the centre too.", "The shares of the highest filled and the lowest empty state are means over any states that are degenerate with them. Those within 0.3 eV can differ, since a flatter band nearby can outweigh that state.", "The rest of the states lies in shells that aren't named, such as most elements' outer s, or in no orbital, as between the atoms. Most metals' empty p shells aren't projected on, so their neighbours' counts and shares take in part of that weight.", "The empty d shell of Ba is projected on for the shares, and not for the counts.", "The d shell of Ba is wide enough to take in part of the neighbours' states, so its weight in the filled states can be too high.", "These states are calculated without spin–orbit coupling, which would split Ba 5p and Re 5d.", "The remaining notes are on the crystal's structure and ground state.", "r²SCAN can choose the wrong magnetic order, or give one to a crystal that really has none."], "values": {"filled_shells": {"Ba 5p": {"electrons_per_atom": 5.9, "centre_eV": -13.97, "lower_mark_eV": -15.3, "upper_mark_eV": -13.1}, "Re 5d": {"electrons_per_atom": 4.2, "centre_eV": -5.78, "lower_mark_eV": -6.0, "upper_mark_eV": -5.5}, "N 2p": {"electrons_per_atom": 4.3, "centre_eV": -3.91, "lower_mark_eV": -5.8, "upper_mark_eV": -2.4}}, "shares_within_0.3_eV_of_the_valence_band_top_percent": {"Ba 5d": 54, "N 2p": 8, "Re 5d": 6, "the rest": 32}, "shares_within_0.3_eV_of_the_conduction_band_bottom_percent": {"Ba 5d": 76, "N 2p": 8, "Re 5d": 6, "the rest": 9}, "shares_of_the_highest_filled_state_percent": {"Ba 5d": 43, "N 2p": 13, "Re 5d": 8, "the rest": 36}, "shares_of_the_lowest_empty_state_percent": {"Ba 5d": 78, "N 2p": 11, "Re 5d": 7, "the rest": 4}}, "structure": {"cell": {"a": 8.146, "b": 7.58, "c": 5.868}, "sites": [["Ba", "2a", 0, 0.1242, 0], ["Ba", "4b", 0.242, 0.345, 0.4877], ["Re", "2a", 0, 0.8302, 0.5357], ["N", "2a", 0, 0.069, 0.4792], ["N", "2a", 0, 0.8113, 0.8446], ["N", "4b", 0.1869, 0.7204, 0.4389]], "relaxed_in": "r²SCAN", "starting_structure": "a calculated one from the Alexandria database"}, "ground_state": {"method": "r²SCAN", "program": "our DFT code", "energy_above_hull_meV_per_atom": 99, "magnetic_order": "antiferromagnetic"}, "notes_on_the_results": {"notes": ["The highest energy at which Ba 5p holds most of the states is −12.90 eV, and the next band begins 6.80 eV above that.", "The remaining notes are on the crystal's structure and ground state.", "The crystal lies 99 meV per atom above another structure of this formula, one built by analogy with a form of Ba₃WN₄, in space group Pbca.", "Each spin is spread over several atoms or lies between them. The spin density's absolute value adds up to 0.83 μB per formula unit, and the moments within atomic spheres, without their signs, to 0.04. The state that counts as parallel spins has a net moment of 1.00 μB per formula unit."]}, "run_times": {"this_property": ["Our DFT code, r²SCAN single point with density of states, 2 runs (16 atoms, 80 k-points, 560-point k-mesh for the density of states, spin-polarised): 7.0 to 8.2 min each on 16 vCPUs (Intel Xeon).", "Of these, the runs added for the analysis of the shells (methods run: r²SCAN) used 2.2 vCPU-hours.", "A calculation may also rest on runs that weren't added for it."]}}